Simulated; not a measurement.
{"formula": "Ca3Fe2Ge7", "space_group": "Cmmm", "property": "relaxed structure and formation energy", "method": {"name": "r²SCAN", "program": "dft", "known_error": "On magnetic metals in our tests, it missed measured formation enthalpies by 0.08 eV per atom and volumes by 2% on average. Its competing phases and elements may have used any of our builds. Put on one zero, their energies agreed within 0.13 meV per atom in nine of ten, but about one magnetic run in fifty ended in another state."}, "notes": ["A learned potential took the relaxation's first steps, and DFT finished it. No distortion of lower symmetry was looked for, except any that an order of spins or orbitals brings, so the crystal may be unstable against one.", "The hull is built from a list of measured and predicted phases of these elements, in the same method. Most of those were relaxed by a learned potential and then loosely by DFT, which in a few left the potential's cell as it was.", "In our tests the cohesive energies of 22 transition metals missed by 0.4 eV per atom on average, and a compound carries its elements' errors in proportion.", "The states at the Fermi level are averaged over about 0.1 eV.", "A label such as Ca1 counts that element's sites, in the structure's order.", "The formation energy is relative to fcc Ca, ferromagnetic bcc Fe and diamond Ge.", "Our list of phases has no other structure of this formula, so none was compared.", "r²SCAN puts the magnetic metals Cr, Fe and Co too low in energy beside many of their compounds, so one that has been made can seem unstable, most of all where that element is among its competing phases. In our tests, the formation energies of CoSb, Co₂P, Zr₂Co, HfCo₂, FeGe, FeSi and Cr₃Si lay about 0.1 to 0.2 eV per atom above measured ones, but those of Pt's alloys with Cr or Fe (CrPt₃, FePt, FePt₃ and Fe₃Pt) lay about as far below.", "r²SCAN can give a metal moments that are too large, or that the real one lacks, and can choose the wrong order."], "values": {"formation_energy_eV_per_atom": -0.293, "energy_above_hull_meV_per_atom": 144, "cohesive_energy_eV_per_atom": 3.85, "band_gap_eV": 0.0, "states_at_fermi_level_per_eV_per_atom": 0.51, "unenhanced_sommerfeld_coefficient_mJ_per_K2_per_mol_of_atoms": 1.2, "density_g_per_cm3": 5.29, "volume_Å3_per_atom": 19.38, "magnetic_order": "antiferromagnetic", "kind_of_order_is_decided_in_this_method": true, "net_moment_μB_per_formula_unit": 0.0, "dimensions_of_bonding": 3, "is_polar": false, "nearest_neighbours_Å": {"Fe–Ge": 2.33, "Ca–Ge": 3.02}, "neighbours": {"Ca1": "12 Ge (4 at 3.02, 4 at 3.04 and 4 at 3.13 Å) and 2 Fe at 3.23 Å", "Ca2": "10 Ge at 3.16 to 3.30 Å and 4 Fe at 3.36 Å", "Fe": "5 Ge (2 at 2.33, 1 at 2.37 and 2 at 2.40 Å) and 5 Ca (1 at 3.23 and 4 at 3.36 Å)", "Ge1": "4 Ca at 3.02 Å and 8 Ge (4 at 3.06 and 4 at 3.11 Å) [cuboctahedron]", "Ge2": "1 Fe at 2.37 Å, 2 Ge at 2.59 Å and 6 Ca (4 at 3.16 and 2 at 3.28 Å)", "Ge3 and Ge4": "2 Fe at 2.33 to 2.40 Å (128 to 131° apart), 6 Ge at 3.03 to 3.11 Å and 4 Ca at 3.04 to 3.30 Å"}, "shortest_distances_of_other_pairs_Å": {"Ca–Ca": 3.95}, "lowest_mixture_of_other_formulas": [{"formula": "CaGe2", "space_group": "R-3m", "share_of_atoms": 0.75, "formation_energy_eV_per_atom": -0.56, "structure_is_from": "the Materials Project"}, {"formula": "Fe3Ge", "space_group": "Pm-3m", "share_of_atoms": 0.222, "formation_energy_eV_per_atom": -0.075, "structure_is_from": "the Materials Project"}, {"formula": "Ge", "share_of_atoms": 0.028}], "energy_above_that_mixture_meV_per_atom": 144}, "structure": {"cell": {"a": 4.182, "b": 25.44, "c": 4.372}, "sites": [["Ca", "2a", 0, 0, 0], ["Ca", "4j", 0, 0.3158, 0.5], ["Fe", "4i", 0, 0.1269, 0], ["Ge", "2c", 0.5, 0, 0.5], ["Ge", "4i", 0, 0.2199, 0], ["Ge", "4i", 0, 0.4132, 0], ["Ge", "4j", 0, 0.0878, 0.5]], "relaxed_in": "r²SCAN", "before_relaxation": {"source": "a calculated one from the Alexandria database", "space_group": "Cmmm", "cell": {"a": 4.27, "b": 25.006, "c": 4.336}, "sites": [["Ca", "2a", 0, 0, 0], ["Ca", "4j", 0, 0.3157, 0.5], ["Fe", "4i", 0, 0.1252, 0], ["Ge", "2c", 0.5, 0, 0.5], ["Ge", "4i", 0, 0.2182, 0], ["Ge", "4i", 0, 0.4106, 0], ["Ge", "4j", 0, 0.0879, 0.5]]}}, "run_times": {"relaxation_and_ground_state": ["The learned potential PET-OMat, first guess at the structure, which DFT may not use (12 atoms): 10 s on 4 vCPUs (AMD EPYC).", "r²SCAN single point, 6 runs (12 atoms): from 13 s (160 k-points, light settings) to 42 s (120 k-points, spin-polarised, light settings) on 4 vCPUs, summing to 2.8 min.", "r²SCAN single point, 19 runs (spin-polarised): from 8 s (12 atoms, 160 k-points, light settings) to 57 s (24 atoms, 192 k-points) on 16 vCPUs, summing to 7.1 min.", "r²SCAN relaxation, 3 runs (spin-polarised): from 39 s (12 atoms, 243 k-points, 7 steps) to 46 s (12 atoms, 495 k-points, 6 steps) on 16 vCPUs (AMD EPYC), summing to 2.1 min.", "r²SCAN single point with band energies (24 atoms, 192 k-points, bands at 155 k-points, spin-polarised): 2.4 min on 16 vCPUs (AMD EPYC).", "Together these used 3.3 vCPU-hours."]}}